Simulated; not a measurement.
{"formula": "Sc2Ni4ZnGe3", "space_group": "P-4m2", "property": "magnetic moments under pressure", "method": {"name": "r²SCAN, from cells of slightly less and more volume with the shape and atoms relaxed, at 0 K", "program": "dft", "known_error": "In our tests of r²SCAN on three strongly magnetic metals, the net moment's fall with pressure was within 12% of the measured one in two of them, but three times too small in YFe₂, and in 29 crystals whose d ln m/d ln V was 1 or more, another meta-GGA found no magnetic order in half, and typically differed by a factor of two in the rest."}, "caution": "The crystal's structure or ground state is in some doubt; see the notes after the results.", "structure": {"cell": {"a": 3.842, "c": 9.927}, "sites": [["Sc", "2g", 0, 0.5, 0.2527], ["Ni", "1a", 0, 0, 0], ["Ni", "1b", 0.5, 0.5, 0], ["Ni", "2g", 0, 0.5, 0.6386], ["Zn", "1c", 0.5, 0.5, 0.5], ["Ge", "1d", 0, 0, 0.5], ["Ge", "2g", 0, 0.5, 0.8636]], "relaxed_in": "r²SCAN", "starting_structure": "a calculated one from the Alexandria database"}, "values": {"log_moment_slope_with_log_volume": 2.84, "hydrostatic_bulk_modulus_GPa": 138}, "ground_state": {"method": "r²SCAN", "program": "dft", "energy_above_hull_meV_per_atom": 68, "magnetic_order": "antiferromagnetic", "kind_of_order_is_decided_in_this_method": false}, "notes_on_the_results": {"notes": ["With 2% less and more volume (steps of 0.02 in ln V), and the shape and atoms relaxed, in the same magnetic order, the pressure changes by +2.88 and −2.63 GPa, which is a bulk modulus of 138 GPa. Each 1% of volume changes a by 0.42% and c by 0.17%.", "The integral of the spin density's size, which is 0.09 μB per atom, changes by −5.40% when squeezed and by +5.97% when stretched, so d ln m/d ln V is 2.84.", "The remaining notes are on the crystal's structure and ground state.", "The magnetic order is undecided, since the lowest states are too close to rank with confidence. DFT often gives a metal weak moments that the real one lacks, so this one's may not be real."]}, "run_times": {"this_property": ["r²SCAN relaxation in a fixed cell, 5 runs (20 atoms, 324 k-points, spin-polarised): from 34 s to 1.9 min (both of those: 2 steps) on 16 vCPUs, summing to 6.5 min."]}}